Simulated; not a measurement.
{"formula": "LiAgSnBr4", "space_group": "Imma", "property": "Bader charges", "method": {"name": "r²SCAN+rVV10, with Bader's analysis of the density", "program": "our DFT code", "known_error": "In our tests on over 100 crystals, our DFT code's and VASP's mean charges of an element differed by 0.01 e in the median, and by about 0.3 e at most, in perchlorates, where our DFT code's match a calculation with all the electrons."}, "notes": ["A Bader charge is not an oxidation state: in a salt it's usually smaller, and in an alloy it also counts how the atoms share the space.", "Our own script averages the atoms' charges, and gives any maximum of the density on a bond between two like atoms of a non-metal or metalloid to those atoms.", "The values leave out spin–orbit coupling.", "The remaining notes are on the crystal's structure and ground state.", "r²SCAN+rVV10 puts Cu's and Ag's filled d levels too high, so such a compound's gap is typically 1 to 2 eV too narrow, and can close."], "structure": {"cell": {"a": 8.159, "b": 8.388, "c": 11.728}, "sites": [["Li", "4e", 0, 0.25, 0.6421], ["Ag", "4c", 0.25, 0.25, 0.25], ["Sn", "4a", 0, 0, 0], ["Br", "8h", 0, 0.0121, 0.2521], ["Br", "8i", 0.2405, 0.25, 0.501]], "relaxed_in": "r²SCAN+rVV10", "starting_structure": "a calculated one from the Alexandria database"}, "values": {"mean_charges_e": {"Li": 0.9, "Ag": 0.53, "Sn": 1.2, "Br": -0.66}, "mean_basin_volumes_Å3": {"Li": 4.0, "Ag": 20.2, "Sn": 23.0, "Br": 38.1}}, "ground_state": {"method": "r²SCAN+rVV10", "program": "our DFT code", "energy_above_hull_meV_per_atom": 45, "magnetic_order": "none"}, "run_times": {"this_property": ["Our DFT code, r²SCAN+rVV10 single point with Bader charges (14 atoms, 5×5×5 k-mesh): 16 s on 16 vCPUs (Intel Xeon)."]}}